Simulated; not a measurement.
{"formula": "CsPr(SO4)2", "space_group": "Pnna", "property": "effective masses", "method": {"name": "r²SCAN without spin–orbit coupling or phonons, as the bare bands' conductivity masses, averaged over each edge's carriers at 300 K", "program": "Our DFT code and BoltzTraP2 26.3.1"}, "notes": ["A carrier's mass is the harmonic mean over directions.", "The distance to the next band is the least at one k-point, among the states within 0.1 eV of the edge.", "Real 4f levels, which are left out, can lie within the gap, and then take the place of a band edge.", "Values are capped at 50 mₑ. A heavier mass is only rough, and the interpolation's noise can make it far too light.", "The remaining notes are on the crystal's structure and ground state.", "Pr is calculated as trivalent, with its 4f electrons held in the core, so their moment and levels are left out. Its PAW file is pslibrary's, regenerated with an added f projector that was set by agreement with VASP.", "Pr's filled 4f level can really lie above the anions' bands, and narrow the gap greatly.", "The gap in r²SCAN is usually too narrow, unless a real 4f level lies inside it."], "caution": "Some of these results are doubtful; see the notes after them.", "values": {"electron_mass_mₑ": 4.6, "electron_masses_by_direction_mₑ": {"along a": 1.7, "along c": 25, "along b": "over 50"}, "electron_density_of_states_mass_mₑ": 6.8, "effective_density_of_conduction_states_at_300_K_per_cm3": 4.5e+20, "conduction_bottom_at": "Γ", "distance_to_the_next_conduction_band_eV": 0.0, "hole_mass_mₑ": 5.1, "hole_masses_by_direction_mₑ": {"along a": 2.6, "along c": 4.8, "along b": "over 50"}, "hole_density_of_states_mass_mₑ": 7.1, "effective_density_of_valence_states_at_300_K_per_cm3": 4.8e+20, "valence_top_at": "Γ", "distance_to_the_next_valence_band_eV": 0.0}, "structure": {"cell": {"a": 9.636, "b": 14.142, "c": 5.493}, "sites": [["Cs", "4d", 0.0771, 0.25, 0.25], ["Pr", "4c", 0.25, 0, 0.6768], ["S", "8e", 0.0856, 0.5851, 0.2629], ["O", "8e", 0.0619, 0.1138, 0.776], ["O", "8e", 0.0956, 0.0166, 0.3033], ["O", "8e", 0.1523, 0.6025, 0.5008], ["O", "8e", 0.1576, 0.6387, 0.0672]], "relaxed_in": "r²SCAN", "starting_structure": "a measured one from the Crystallography Open Database"}, "ground_state": {"method": "r²SCAN", "program": "our DFT code", "energy_above_hull_meV_per_atom": 0, "magnetic_order_without_4f_moments": "none"}, "notes_on_the_results": {"notes": ["Electrons, whose edge lies at Γ: 1.66 mₑ along a, 25.1 along c and 59 along b, with a harmonic mean of 4.56. Their density-of-states mass, with all bands and valleys, is 6.83 mₑ. At the edge's own wavevector, the next band lies 0.03 eV higher. Among the states within 0.1 eV of the edge, that vertical distance falls to zero.", "Holes, whose edge lies at Γ: 2.62 mₑ along a, 4.80 along c and 600 along b, with a harmonic mean of 5.07. Their density-of-states mass, with all bands and valleys, is 7.12 mₑ. Two bands meet at the edge, to within 5 meV."], "on_the_method": {"known_error": "We have no test on bands as narrow as its electrons' and holes', whose masses depend strongly on the functional, and whose real carriers often hop as small polarons."}}, "run_times": {"this_property": ["Our DFT code, r²SCAN single point with band energies, 5 runs (48 atoms, 16 k-points): from 25 s (bands at 22 k-points) to 2.2 min (bands at 320 k-points) on 16 vCPUs (AMD EPYC), summing to 6.9 min.", "Our DFT code, r²SCAN single point with band energies (48 atoms, 16 k-points, bands at 1 k-point): 35 s on 4 vCPUs (AMD EPYC).", "BoltzTraP2, band interpolation and Boltzmann transport (48 atoms, 24 bands, 274 irreducible k-points): 4 s on 4 vCPUs (AMD EPYC).", "Together these used 1.9 vCPU-hours."]}}